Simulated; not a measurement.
{"formula": "Cu2C5NH4SCl", "space_group": "Pc", "property": "elastic stiffness", "method": {"name": "r²SCAN, from the stresses under strains of about 1% with the atoms relaxed, at 0 K", "program": "dft", "known_error": "In our tests of r²SCAN on semiconductors and insulators without moments, the bulk modulus was typically 6% from the measured one (167 crystals), and the shear modulus 4%, mostly too high (57)."}, "notes": ["The constants are the independent ones, in Voigt's notation, with x along a and y in the plane of a and b.", "The first three moduli are a polycrystal's, as Hill's means of Reuss's and Voigt's bounds, and they give the sound speeds and the Debye temperature. The hydrostatic bulk modulus is a single crystal's, in the limit of zero pressure. The minimum conductivity is Cahill's estimate of what vibrations alone would carry in the same solid fully disordered, at high temperature, and isn't the crystal's.", "Cahill's estimate counts every atom, as if the stiff vibrations within a molecule carried heat like the rest, so it may be far too high.", "An elastically stable crystal can still have unstable vibrations.", "The remaining notes are on the crystal's structure and ground state.", "r²SCAN binds monovalent Cu in halides too weakly against divalent Cu and the metal, by 0.3 to 0.5 eV for each Cu atom in our tests against measurement. So it makes the real CuCl, CuBr and CuI unstable, and halides with less Cu too stable.", "r²SCAN puts Cu's and Ag's filled d levels too high, so such a compound's gap is typically 0.6 to 1.1 eV too narrow, and can close."], "caution": "Some of these results are doubtful; see the notes after them.", "values": {"bulk_modulus_GPa": 26.7, "shear_modulus_GPa": 10.4, "young_modulus_GPa": 27.6, "poisson_ratio": 0.33, "elastically_stable": true, "elastic_constants_GPa": {"C11": 40.8, "C12": 16.8, "C13": 18.4, "C22": 95.5, "C23": 19.7, "C33": 29.9, "C44": 12.1, "C55": 9.2, "C66": 6.3, "C15": -4.0, "C25": -6.0, "C35": -5.2, "C46": -4.8}, "density_g_per_cm3": 2.61, "hydrostatic_bulk_modulus_GPa": 22.8, "bulk_modulus_bounds_GPa": [22.8, 30.7], "shear_modulus_bounds_GPa": [7.9, 12.9], "universal_anisotropy_index": 3.5, "bulk_over_shear_modulus": 2.57, "young_moduli_along_x_y_z_GPa": [29.2, 81.1, 19.0], "linear_compressibilities_along_x_y_z_per_TPa": [13.0, 4.13, 26.8], "longitudinal_sound_speed_km_per_s": 3.94, "transverse_sound_speed_km_per_s": 2.0, "mean_sound_speed_km_per_s": 2.24, "debye_temperature_K": 288, "minimum_lattice_thermal_conductivity_W_per_m_K": 0.82}, "structure": {"cell": {"a": 3.882, "b": 7.864, "c": 11.383, "beta": 93.38}, "sites": [["N", "2a", 0, 0.2399, 0], ["H", "2a", 0.1807, 0.3729, 0.3918], ["H", "2a", 0.217, 0.3178, 0.8479], ["H", "2a", 0.7166, 0.4919, 0.2127], ["H", "2a", 0.7776, 0.1915, 0.1576], ["Cu", "2a", 0.0265, 0.0065, 0.468], ["Cu", "2a", 0.4407, 0.1248, 0.6734], ["C", "2a", 0.0864, 0.466, 0.4523], ["C", "2a", 0.1075, 0.3621, 0.9281], ["C", "2a", 0.83, 0.4592, 0.131], ["C", "2a", 0.8628, 0.2908, 0.1001], ["C", "2a", 0.9465, 0.4146, 0.5568], ["S", "2a", 0.9274, 0.199, 0.6001], ["Cl", "2a", 0.4499, 0.0492, 0.3305]], "relaxed_in": "r²SCAN", "starting_structure": "a measured one from the Crystallography Open Database"}, "ground_state": {"method": "r²SCAN", "program": "dft", "energy_above_hull_meV_per_atom": 238, "magnetic_order": "none"}, "notes_on_the_results": {"notes": ["The crystal is so anisotropic that its polycrystal's shear modulus, and what follows from that, is only a rough guide."]}, "run_times": {"this_property": ["r²SCAN relaxation in a fixed cell for the elastic constants, 9 runs (28 atoms, 60 k-points): from 30 s (6 steps) to 54 s (7 steps) on 16 vCPUs, summing to 6.1 min."]}}